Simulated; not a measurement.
{"what": "the Ge 2p and Si 2p XPS lines at a defect", "defect": "a vacancy of Si", "place": "4.9 Å into the Si₀.₅Ge₀.₅ from interface 1, the (001) interface of Si₀.₅Ge₀.₅ under Si", "stack": "Si₀.₅Ge₀.₅ on Si(001)", "series": ["XPS lines: the Si vacancy in a stack of Si₀.₅Ge₀.₅ on Si(001), by its depth at interface 1, the (001) interface of Si₀.₅Ge₀.₅ under Si"], "model": "The clean cell has 240 atoms and is 12.2 × 12.2 Å in the plane. It repeats 17 Å of Si₀.₅Ge₀.₅ and 16 Å of Si, with no vacuum. The cell is a coherent (001) superlattice of 17 Å of Si₀.₅Ge₀.₅ and 16 Å of Si, with Si's r²SCAN lattice constant in the plane (a = 5.444 Å). The Si₀.₅Ge₀.₅ is compressed by 1.9%. The alloy is quasi-random, with nearly its mean composition in each plane, and its band edges are those of a small cell that was chosen to match larger random ones'. It was built from the ideal lattices, and r²SCAN relaxed its atoms and, with the alloy ordered, its period.", "method": "XPS binding energies by ΔSCF in VASP 6.6.1, with plane waves to 420 eV and PAW potentials, in the screened hybrid HSE06, the meta-GGA r²SCAN and the GGA PBEsol, each self-consistent. A binding energy is the total energy with one core electron taken from one atom, less the ground state's, with the atoms held. The valence electrons relax about the hole. The hole is spherical and has no spin, and the other core electrons are frozen, so there are no multiplets, spin–orbit splittings, satellites or widths. The structures were relaxed beforehand in our DFT code's HSE06. The runs have the one k-point (¼, ¼, ¼). The electron leaves the cell, and the hole's periodic images are removed by this study's own solution of Komsa and Pasquarello's model, with the layers' calculated optical permittivities. That leaves a lone hole at its nearest interface, with the thick layer on each side going on for ever, and with any layer of under 8.5 Å between them as it is. No layer has free carriers. The defect has the lowest form that a search found near its site, from starts that were built by rule or proposed by learned potentials. It's named as it was built, and its bonds show what it became. Only a few of the added and near atoms have a hole. Most near ones were picked for a bond to an added atom or for the largest change of their potential in our DFT code, so they aren't typical. Each charge has the spin that a search for lower electronic states found in our DFT code, and keeps it with the hole. Of the charges that stayed at the defect, those given are up to three that HSE06 has lowest as the Fermi level crosses the gap of Si₀.₅Ge₀.₅, with the one at its top, and the neutral one of a bare O vacancy. None under −4 was tried, and those over +4 only for some impurities and added protons. The defect's own images are removed by that model too, with static permittivities, and its cell is lined up with the clean stack at the far atoms. The PAW files are Ge_d_GW and Si_GW. VASP's warning from BRMIX comes once, as a charged cell's run starts from neutral atoms' densities, and is harmless there. Where mixing didn't settle, a run went on by direct minimisation, and any error from FEXCP is that first try's.", "known_errors": "Against measurements, this study's HSE06 values (r²SCAN's at metals) were off on average by 0.32 eV (28.4%) in 55 shifts of atoms at interfaces or defects (with the right sign in 50 of the 51 of 0.3 eV or more), 0.33 eV (12.1%) in 16 shifts between layers (with the right sign in 16 of the 16 of 0.3 eV or more) and 0.42 eV (42% of a typical shift of 1 eV) in 38 lines counted from another element's or from a metal's Fermi level. Our marks are 25% with nine right signs in ten for each of the first two groups, and 0.5 eV for the third. By those, the first misses. Without GeO₂'s values, whose miss led us to change Ge's PAW file, the first group was 0.29 eV (26.6%) off, and the first misses. 49 more measured values have no calculated one. A measured peak's assignment to a bonding is itself often inferred, and some were measured on another shell, as Ga's and Ge's 3d. Of the shifts in the first two groups, Ge's 5 were 0.70 eV (39%) off, too small; Si's 36 were 0.20 eV (10.8%) off. As a test of the frozen core, HSE06's shifts between gas molecules were set against all-electron ΔSCF in PySCF: Ge 2p was, on average over 4 shifts, 0.04 eV (1%) too large; Si 2p was, on average over 5 shifts, 0.26 eV (12%) too large. In r²SCAN, a cell of twice the area moved six shifts in three clean stacks by up to 0.04 eV (4% of a shift of 1 eV), and a 4 × 4 mesh of k-points by up to 0.01. A shift between two layers includes this model's interface dipole. Its error can only be judged from the band offsets, which have the functional's own error too. In our DFT code's HSE06 its barrier for holes from Si₀.₅Ge₀.₅ into Si, as a mean over its interfaces, is 0.15 eV (42%) over one laboratory's measurement. Over this study's defects the size checks average 0.02, 0.03 and 0.07 eV at charges 0, ±1 and ±2 (about 9, 3 and 6% of the initial-state changes), though far-reaching forms have none. At ±3 and ±4, where few have one, the correction for the defect's images averages 0.4 eV (25%). No higher charge has one, so those are the least sure. ", "notes": ["In PBEsol the hole on Si98 in charge −1 moves the unpaired electrons among the defect's atoms, which is counted in its screening, though sudden photoemission need not do that.", "An unpaired electron splits the lines of the atoms that it lies on, and the values are of the mean.", "No value is given where the hole moves an electron from one of the defect's orbitals to another, which sudden photoemission need not do. That is so in HSE06 for Si98 in charge −1.", "No value is given where the hole pulls an empty level under the filled ones, and draws electrons into it, which sudden photoemission need not do. That is so in r²SCAN for Si98 in charge −1.", "No value is given where the far atoms' levels don't move as a lone hole would move them, so that its images can't be removed. That is so in PBEsol for Ge79 in charge −2 and Ge73 in charge −2."], "conventions": "A shift is positive where the binding energy is higher, and counts from a layer's mean line in the clean stack: Ge 2p and Si 2p from that of the Si₀.₅Ge₀.₅. A mean line is that of the layer's regular inner atoms, with their mean initial state and the mean screening of up to three of them. A shift's initial-state part is that of the core's Kohn–Sham level in the ground state, and its final-state part is the rest, which comes from how the hole is screened. Each binding energy is calculated as a difference from the same line in a gas, and put on an absolute scale by the measured Si 2p at 107.3 eV in SiH₄ (as given in Ozaki, arXiv:1607.05544, 2016). A shift uses no measured value. The valence edge of Si₀.₅Ge₀.₅ is its bulk's, at the layer's middle in the clean stack, in each functional's own bands, and a crystal's includes spin–orbit coupling. Its distance from this cell's last filled level is our DFT code's, with r²SCAN's for PBEsol. A measurement from the Fermi level is higher by that level's height over the edge. An IAO charge is an atom's charge in our DFT code's intrinsic atomic orbitals, in HSE06, without the hole. Atoms keep their numbers in the clean stack. A depth counts from the plane that divides two layers, which an interface's own atoms can lie on either side of. Interface 1 is the (001) interface of Si₀.₅Ge₀.₅ under Si. Interface 2 is the (001) interface of Si under Si₀.₅Ge₀.₅. Added atoms follow the last. A change is an atom's binding energy with the defect, less its own in the clean stack. Places in Å count from the defect's centre, with z across the layers. A size check is what a cell of twice the area, relaxed again, would add to a line's initial-state part, going by the potential at that atom in our DFT code's HSE06. The values don't include it.", "mean_lines_of_the_clean_stack": [{"line": "Si 2p", "layer": "Si₀.₅Ge₀.₅", "inner_atoms": 40, "of_which_a_hole_counts_in_the_mean": 1, "shift_eV": "the zero", "Si 2p binding energy from the valence edge of Si₀.₅Ge₀.₅, eV": {"HSE06": 99.62, "r²SCAN": 99.75, "PBEsol": 100.04}, "standard_deviation_of_their_initial_state_shifts_in_PBEsol_eV": 0.05, "slope_of_the_layer's_initial_state_shifts_along_z_in_PBEsol_eV_per_nm": 0.0, "part of the line that is screening by the other layers, in the continuum model, eV": 0.0}, {"line": "Ge 2p", "layer": "Si₀.₅Ge₀.₅", "inner_atoms": 40, "of_which_a_hole_counts_in_the_mean": 1, "shift_eV": "the zero", "Ge 2p binding energy from the valence edge of Si₀.₅Ge₀.₅, less that of gaseous GeH₄ from the vacuum, eV": {"HSE06": -7.73, "r²SCAN": -7.6, "PBEsol": -7.36}, "standard_deviation_of_their_initial_state_shifts_in_PBEsol_eV": 0.02, "slope_of_the_layer's_initial_state_shifts_along_z_in_PBEsol_eV_per_nm": 0.0, "part of the line that is screening by the other layers, in the continuum model, eV": 0.0}, {"line": "Si 2p", "layer": "Si", "inner_atoms": 80, "of_which_a_hole_counts_in_the_mean": 1, "shift_eV": {"HSE06": 0.0, "r²SCAN": 0.0, "PBEsol": 0.0}, "Si 2p binding energy from the valence edge of Si₀.₅Ge₀.₅, eV": {"HSE06": 99.62, "r²SCAN": 99.74, "PBEsol": 100.04}, "standard_deviation_of_their_initial_state_shifts_in_PBEsol_eV": 0.01, "slope_of_the_layer's_initial_state_shifts_along_z_in_PBEsol_eV_per_nm": 0.0, "part of the line that is screening by the other layers, in the continuum model, eV": 0.0}], "the_same_atoms_in_the_clean_stack": [{"atom": "Ge79", "place": "6.3 Å into the Si₀.₅Ge₀.₅ from interface 1", "bonds_angstrom": {"Si68": 2.381, "Si83": 2.386, "Ge89": 2.427, "Ge64": 2.43}, "iao_charge": -0.04, "Ge 2p shift, eV": {"HSE06": -0.01, "r²SCAN": 0.0, "PBEsol": -0.01}, "parts_of_PBEsol's_shift_eV": {"initial_state": 0.0, "final_state": -0.01}}, {"atom": "Si98", "place": "3.5 Å into the Si₀.₅Ge₀.₅ from interface 1", "bonds_angstrom": {"Si83": 2.342, "Si88": 2.345, "Si108": 2.349, "Ge103": 2.386}, "iao_charge": 0.02, "Si 2p shift, eV": {"HSE06": -0.03, "r²SCAN": -0.04, "PBEsol": -0.04}, "parts_of_PBEsol's_shift_eV": {"initial_state": -0.07, "final_state": 0.03}}, {"atom": "Ge73", "place": "6.3 Å into the Si₀.₅Ge₀.₅ from interface 1", "bonds_angstrom": {"Si66": 2.384, "Si83": 2.389, "Ge63": 2.425, "Ge86": 2.425}, "iao_charge": -0.04, "Ge 2p shift, eV": {"HSE06": -0.01, "r²SCAN": -0.01, "PBEsol": -0.01}, "parts_of_PBEsol's_shift_eV": {"initial_state": 0.0, "final_state": -0.01}}], "with_the_defect": [{"charge": "0", "net_spin_moment_mu_B": 0, "Fermi levels at which our DFT code's HSE06 has it lowest of the charges that stayed at the defect, in eV over the valence edge of Si₀.₅Ge₀.₅ where that layer comes nearest, in a gap of 0.73 eV": [0.0, 0.36], "place": "4.9 Å into the Si₀.₅Ge₀.₅ from interface 1", "atoms_with_a_hole": [{"atom": "Ge79", "which": "2.1 Å from the defect's centre", "place": "6.4 Å into the Si₀.₅Ge₀.₅ from interface 1", "bonds_angstrom": {"Si68": 2.403, "Ge64": 2.445, "Ge89": 2.576}, "bond_angles_degrees": [100, 100, 104], "iao_charge": -0.05, "Ge 2p shift, eV": {"HSE06": -0.08, "r²SCAN": -0.19, "PBEsol": -0.21}, "parts_of_PBEsol's_shift_eV": {"initial_state": 0.04, "final_state": -0.25}, "change_eV": {"HSE06": -0.07, "r²SCAN": -0.19, "PBEsol": -0.2}, "parts_of_PBEsol's_change_eV": {"initial_state": 0.04, "final_state": -0.24}, "size_check_eV": 0.01}, {"atom": "Si98", "which": "2.0 Å from the defect's centre", "place": "3.5 Å into the Si₀.₅Ge₀.₅ from interface 1", "bonds_angstrom": {"Si108": 2.36, "Ge103": 2.402, "Si88": 2.498}, "bond_angles_degrees": [100, 100, 105], "iao_charge": 0.01, "Si 2p shift, eV": {"HSE06": 0.17, "r²SCAN": 0.04, "PBEsol": 0.02}, "parts_of_PBEsol's_shift_eV": {"initial_state": 0.39, "final_state": -0.37}, "change_eV": {"HSE06": 0.2, "r²SCAN": 0.07, "PBEsol": 0.06}, "parts_of_PBEsol's_change_eV": {"initial_state": 0.46, "final_state": -0.4}, "size_check_eV": -0.01}, {"atom": "Ge73", "which": "2.1 Å from the defect's centre", "place": "6.3 Å into the Si₀.₅Ge₀.₅ from interface 1", "bonds_angstrom": {"Si66": 2.403, "Ge63": 2.435, "Ge86": 2.576}, "bond_angles_degrees": [99, 100, 105], "iao_charge": -0.05, "Ge 2p shift, eV": {"HSE06": -0.07, "r²SCAN": -0.18, "PBEsol": -0.2}, "parts_of_PBEsol's_shift_eV": {"initial_state": 0.04, "final_state": -0.24}, "change_eV": {"HSE06": -0.06, "r²SCAN": -0.17, "PBEsol": -0.19}, "parts_of_PBEsol's_change_eV": {"initial_state": 0.05, "final_state": -0.24}, "size_check_eV": 0.01}], "near_atoms_angstrom": {"Si94": [-0.45, 1.32, 1.42], "Si98": [0.48, -1.34, 1.4], "Ge79": [1.37, 0.43, -1.5], "Ge73": [-1.41, -0.43, -1.49], "Si88": [1.12, -3.29, -0.01], "Ge87": [-1.2, 3.28, -0.01], "Ge89": [3.4, 1.14, -0.07], "Ge86": [-3.45, -1.14, -0.09], "Ge103": [-1.18, -2.38, 2.79], "Si104": [1.15, 2.39, 2.79], "Si108": [2.39, -1.19, 2.78], "Ge106": [-2.43, 1.17, 2.79], "Ge63": [-1.22, -2.4, -2.89], "Si68": [2.4, -1.22, -2.9], "Si66": [-2.42, 1.23, -2.9], "Ge64": [1.16, 2.38, -2.97], "Si91": [4.17, -0.61, 1.37]}, "PBEsol's initial-state changes of the near atoms' lines, with no hole, eV": {"Si94 2p": 0.44, "Si98 2p": 0.46, "Ge79 2p": 0.04, "Ge73 2p": 0.05, "Si88 2p": 0.33, "Ge87 2p": 0.12, "Ge89 2p": 0.1, "Ge86 2p": 0.12, "Ge103 2p": -0.07, "Si104 2p": -0.06, "Si108 2p": -0.06, "Ge106 2p": -0.07, "Ge63 2p": -0.08, "Si68 2p": -0.1, "Si66 2p": -0.1, "Ge64 2p": -0.09, "Si91 2p": 0.0}}, {"charge": "−1", "net_spin_moment_mu_B": 1, "hirshfeld_spins_in_dft's_HSE06": {"Ge73": 0.17, "Ge79": 0.17}, "Fermi levels at which our DFT code's HSE06 has it lowest of the charges that stayed at the defect, in eV over the valence edge of Si₀.₅Ge₀.₅ where that layer comes nearest, in a gap of 0.73 eV": [0.36, 0.6], "place": "4.9 Å into the Si₀.₅Ge₀.₅ from interface 1", "atoms_with_a_hole": [{"atom": "Ge79", "which": "2.1 Å from the defect's centre", "place": "6.2 Å into the Si₀.₅Ge₀.₅ from interface 1", "bonds_angstrom": {"Si68": 2.407, "Ge64": 2.459, "Ge89": 2.523}, "bond_angles_degrees": [100, 100, 101], "iao_charge": -0.14, "Ge 2p shift, eV": {"HSE06": -0.74, "r²SCAN": -0.75, "PBEsol": -0.67}, "parts_of_PBEsol's_shift_eV": {"initial_state": -0.47, "final_state": -0.2}, "change_eV": {"HSE06": -0.73, "r²SCAN": -0.75, "PBEsol": -0.66}, "parts_of_PBEsol's_change_eV": {"initial_state": -0.47, "final_state": -0.19}, "size_check_eV": 0.0}, {"atom": "Si98", "which": "1.9 Å from the defect's centre", "place": "3.5 Å into the Si₀.₅Ge₀.₅ from interface 1", "bonds_angstrom": {"Si108": 2.367, "Ge103": 2.412, "Si88": 2.501}, "bond_angles_degrees": [98, 100, 104], "iao_charge": 0.04, "Si 2p shift, eV": {"PBEsol": -0.14}, "parts_of_PBEsol's_shift_eV": {"initial_state": 0.24, "final_state": -0.38}, "change_eV": {"PBEsol": -0.11}, "parts_of_PBEsol's_change_eV": {"initial_state": 0.31, "final_state": -0.42}, "size_check_eV": 0.0}, {"atom": "Ge73", "which": "2.1 Å from the defect's centre", "place": "6.2 Å into the Si₀.₅Ge₀.₅ from interface 1", "bonds_angstrom": {"Si66": 2.409, "Ge63": 2.45, "Ge86": 2.524}, "bond_angles_degrees": [98, 100, 101], "iao_charge": -0.15, "Ge 2p shift, eV": {"HSE06": -0.75, "r²SCAN": -0.76, "PBEsol": -0.67}, "parts_of_PBEsol's_shift_eV": {"initial_state": -0.48, "final_state": -0.19}, "change_eV": {"HSE06": -0.74, "r²SCAN": -0.76, "PBEsol": -0.66}, "parts_of_PBEsol's_change_eV": {"initial_state": -0.48, "final_state": -0.18}, "size_check_eV": 0.0}], "near_atoms_angstrom": {"Si94": [-0.44, 1.28, 1.38], "Si98": [0.47, -1.3, 1.36], "Ge79": [1.45, 0.44, -1.38], "Ge73": [-1.48, -0.43, -1.36], "Si88": [1.09, -3.28, -0.03], "Ge87": [-1.17, 3.27, -0.03], "Ge89": [3.5, 1.17, -0.1], "Ge86": [-3.55, -1.17, -0.12], "Ge103": [-1.19, -2.36, 2.75], "Si104": [1.15, 2.38, 2.76], "Si108": [2.38, -1.18, 2.75], "Ge106": [-2.42, 1.16, 2.77], "Ge63": [-1.25, -2.36, -2.85], "Ge64": [1.2, 2.34, -2.93], "Si68": [2.42, -1.18, -2.88], "Si66": [-2.44, 1.18, -2.88], "Si75": [2.95, -2.95, -1.45]}, "PBEsol's initial-state changes of the near atoms' lines, with no hole, eV": {"Si94 2p": 0.3, "Si98 2p": 0.31, "Ge79 2p": -0.47, "Ge73 2p": -0.48, "Si88 2p": 0.14, "Ge87 2p": -0.07, "Ge89 2p": -0.22, "Ge86 2p": -0.21, "Ge103 2p": -0.22, "Si104 2p": -0.21, "Si108 2p": -0.23, "Ge106 2p": -0.23, "Ge63 2p": -0.31, "Ge64 2p": -0.32, "Si68 2p": -0.36, "Si66 2p": -0.35, "Si75 2p": -0.17}}, {"charge": "−2", "net_spin_moment_mu_B": 0, "Fermi levels at which our DFT code's HSE06 has it lowest of the charges that stayed at the defect, in eV over the valence edge of Si₀.₅Ge₀.₅ where that layer comes nearest, in a gap of 0.73 eV": [0.6, 0.73], "place": "4.9 Å into the Si₀.₅Ge₀.₅ from interface 1", "atoms_with_a_hole": [{"atom": "Ge79", "which": "2.0 Å from the defect's centre", "place": "6.1 Å into the Si₀.₅Ge₀.₅ from interface 1", "bonds_angstrom": {"Si68": 2.412, "Ge89": 2.484, "Ge64": 2.495}, "bond_angles_degrees": [96, 99, 101], "iao_charge": -0.21, "Ge 2p shift, eV": {"HSE06": -1.17, "r²SCAN": -1.13}, "change_eV": {"HSE06": -1.16, "r²SCAN": -1.13}, "size_check_eV": -0.04}, {"atom": "Si98", "which": "1.9 Å from the defect's centre", "place": "3.6 Å into the Si₀.₅Ge₀.₅ from interface 1", "bonds_angstrom": {"Si108": 2.367, "Ge103": 2.436, "Si88": 2.491}, "bond_angles_degrees": [96, 100, 102], "iao_charge": 0.05, "Si 2p shift, eV": {"HSE06": -0.32, "r²SCAN": -0.4, "PBEsol": -0.32}, "parts_of_PBEsol's_shift_eV": {"initial_state": 0.04, "final_state": -0.36}, "change_eV": {"HSE06": -0.29, "r²SCAN": -0.36, "PBEsol": -0.28}, "parts_of_PBEsol's_change_eV": {"initial_state": 0.11, "final_state": -0.39}, "size_check_eV": 0.04}, {"atom": "Ge73", "which": "2.0 Å from the defect's centre", "place": "6.1 Å into the Si₀.₅Ge₀.₅ from interface 1", "bonds_angstrom": {"Si66": 2.416, "Ge86": 2.484, "Ge63": 2.49}, "bond_angles_degrees": [96, 96, 101], "iao_charge": -0.2, "Ge 2p shift, eV": {"HSE06": -1.16, "r²SCAN": -1.12}, "change_eV": {"HSE06": -1.15, "r²SCAN": -1.12}, "size_check_eV": -0.06}], "near_atoms_angstrom": {"Si94": [-0.48, 1.23, 1.28], "Si98": [0.51, -1.27, 1.29], "Ge73": [-1.55, -0.36, -1.21], "Ge79": [1.51, 0.39, -1.25], "Si88": [1.09, -3.3, -0.04], "Ge87": [-1.17, 3.29, -0.04], "Si104": [1.12, 2.34, 2.69], "Ge103": [-1.16, -2.34, 2.7], "Ge89": [3.58, 1.18, -0.12], "Ge63": [-1.26, -2.28, -2.77], "Si108": [2.39, -1.18, 2.73], "Ge86": [-3.64, -1.18, -0.14], "Ge106": [-2.42, 1.15, 2.74], "Ge64": [1.22, 2.27, -2.86], "Si68": [2.45, -1.15, -2.86], "Si66": [-2.45, 1.16, -2.85], "Si75": [2.94, -2.96, -1.46]}, "PBEsol's initial-state changes of the near atoms' lines, with no hole, eV": {"Si94 2p": 0.14, "Si98 2p": 0.11, "Ge73 2p": -0.79, "Ge79 2p": -0.81, "Si88 2p": -0.06, "Ge87 2p": -0.27, "Si104 2p": -0.34, "Ge103 2p": -0.39, "Ge89 2p": -0.46, "Ge63 2p": -0.45, "Si108 2p": -0.41, "Ge86 2p": -0.46, "Ge106 2p": -0.41, "Ge64 2p": -0.48, "Si68 2p": -0.56, "Si66 2p": -0.55, "Si75 2p": -0.35}}], "agreement_of_the_functionals_on_the_changes": {"margin": 0.1, "all methods": {"on_each_atom's_sign": {"agree": 5, "disagree": 0, "too_close_to_tell": 3}, "on_each_pair's_order": {"agree": 23, "disagree": 0, "too_close_to_tell": 5}}, "r²SCAN against HSE06": {"on_each_atom's_sign": {"agree": 5, "disagree": 0, "too_close_to_tell": 3}, "on_each_pair's_order": {"agree": 25, "disagree": 0, "too_close_to_tell": 3}, "mean_difference": -0.0513, "mean_absolute_difference_as_percent_of_the_mean_size": 12.0, "mean_absolute_difference_in_changes_between_atoms_as_percent_of_their_mean_size": 12.6}, "PBEsol against HSE06": {"on_each_atom's_sign": {"agree": 3, "disagree": 0, "too_close_to_tell": 3}, "on_each_pair's_order": {"agree": 11, "disagree": 0, "too_close_to_tell": 4}, "mean_difference": -0.04, "mean_absolute_difference_as_percent_of_the_mean_size": 26.8, "mean_absolute_difference_in_changes_between_atoms_as_percent_of_their_mean_size": 26.6}}, "median minutes for one hole on 32 CPUs, with each functional starting from the last one's orbitals": {"PBEsol": 6.9, "r²SCAN": 9.7, "HSE06": 54.5}, "run_times": ["single points of the ground state in VASP, in PBEsol, then r²SCAN, then HSE06, 4 runs (239 to 240 atoms): 3,118 to 8,683 s each on 32 vCPUs (AMD EPYC).", "single points with a core hole in VASP, in PBEsol, then r²SCAN, then HSE06, 15 runs (239 to 240 atoms): 2,484 to 7,621 s each on 32 vCPUs (AMD EPYC, Intel Xeon).", "single points with a core hole in VASP, in PBEsol, then r²SCAN, 2 runs (239 atoms): 1,148 to 1,337 s each on 32 vCPUs (AMD EPYC)."]}